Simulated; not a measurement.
{"formula": "Th3N4", "space_group": "R-3m", "property": "the formation energy and the cohesive energy", "method": {"name": "the RPA on formation and cohesion, starting from the crystal as relaxed in r²SCAN", "program": "VASP 6.6.1", "as_run": ["VASP calculated the energy by the RPA, with exact exchange, on r²SCAN's orbitals, for the structure that r²SCAN relaxed, and moved no atom."], "by_quantity": ["formation energy: RPA"], "in_general": "Exact exchange plus correlation in the random-phase approximation (RPA), on r²SCAN's orbitals, for the relaxed crystal, its elements and most free atoms, without vibrations. It takes metals and magnets. In our tests it missed 41 measured formation enthalpies by 0.05 eV per atom on average, and r²SCAN by 0.07. Twelve light insulators' cohesive energies were 0.1 to 0.4 eV per atom below the measurements in Goldzak et al. (2022). VASP gives the exchange and correlation energies. In a second check, our DFT code repeats them for the crystal and most elements, but no free atom. Our own scripts combine and extrapolate runs with several cutoffs, k-meshes, boxes and frozen cores.", "caveats": ["The error is judged from the changes with the k-mesh and from tests against a second program. It leaves out the RPA's own error.", "The RPA's orbitals, r²SCAN's and not PBEsol's, were chosen here partly because they matched measured energies and volumes slightly better, in tests that may have included this crystal."]}, "notes": ["VASP calculated the energy by the RPA, with exact exchange, on r²SCAN's orbitals, for the structure that r²SCAN relaxed, and moved no atom.", "The error is judged from the changes with the k-mesh and from tests against a second program. It leaves out the RPA's own error. The calculations went as far as 32 k-points for Th₃N₄, with reduced cutoffs on the finest mesh."], "caution": "Some of these results are doubtful; see the notes after them.", "structure": {"cell": {"a": 3.874, "c": 27.468}, "sites": [["Th", "3a", 0, 0, 0], ["Th", "6c", 0, 0, 0.2219], ["N", "6c", 0, 0, 0.1325], ["N", "6c", 0, 0, 0.377]], "relaxed_in": "r²SCAN", "starting_structure": "a measured one from the Crystallography Open Database"}, "values": {"formation_energy_by_the_RPA_in_eV_per_atom": -1.55, "cohesive_energy_by_the_RPA_in_eV_per_atom": null}, "notes_on_the_results": {"notes": ["Formation energy by the RPA: −1.55 ± 0.26 eV per atom, from fcc Th (space group Fm-3m) and N₂ molecules, whose energies were found beforehand. VASP has no atomic dataset made for an actinide's empty states, spin–orbit coupling is left out, and the error has a rough allowance for both. In our tests VASP's RPA missed the measured formation enthalpies of seven relaxed compounds of Th, U, Np and Pu by 0.20 eV per atom on average, mostly by binding them too weakly, and r²SCAN by 0.07. Solid Th is as r²SCAN+rVV10 relaxed it.", "r²SCAN itself gives a formation energy of −1.840 eV per atom.", "There is no cohesive energy by the RPA, since this set-up has no energy for a free atom of Th. r²SCAN itself gives a cohesive energy of 7.12 eV per atom."], "on_the_method": {"caveats": ["VASP has no atomic dataset made for an actinide's empty states, spin–orbit coupling is left out, and the error has a rough allowance for both. In our tests VASP's RPA missed the measured formation enthalpies of seven relaxed compounds of Th, U, Np and Pu by 0.20 eV per atom on average, mostly by binding them too weakly, and r²SCAN by 0.07."], "uncertainty_of_the_calculation": {"formation energy": "0.26 eV per atom"}}}, "run_times": {"this_calculation": ["Choice of k-meshes: 1 s on 4 vCPUs (Intel Xeon).", "VASP, r²SCAN ground state, 5 runs (7 atoms): from 27 s (2×2×2 k-mesh) to 2.7 min (864 k-points) on 16 vCPUs, summing to 4.8 min.", "VASP, RPA@r²SCAN total energy with its ground state (7 atoms, 2×2×2 k-mesh, 540 eV cutoff, all bands, 360 eV response cutoff): 14 min on 32 vCPUs (Intel Xeon).", "VASP, RPA@r²SCAN total energy at reduced cutoffs with its ground state, 3 runs (7 atoms, 400 eV cutoff, bands to 220 eV, 150 eV response cutoff): from 1.8 min (2×2×2 k-mesh) to 9.2 min (32 k-points) on 16 vCPUs (Intel Xeon), summing to 14 min.", "Together these used 13 vCPU-hours."]}}